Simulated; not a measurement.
{"formula": "YOF", "space_group": "R-3m", "property": "a dopant's or impurity's charge states, levels and formation energy", "of": {"defect": "H on O's site"}, "series": ["Guests on O's site in YOF (R-3m)", "H on O's site in different crystals"], "results": {"r²SCAN": {"method": {"name": "r²SCAN supercell at one k-point, searched from several starting structures in PBEsol, corrected for its size, and set against HSE06's band edges, with the energies of the states that are stable or nearly so from a larger supercell of 132 atoms", "program": "VASP 6.6.1 for the supercells and the alignment of the band edges, and our DFT code for the host's permittivities, gap in HSE06 and competing phases, with our own scripts for the search, the relaxations and the size correction", "known_error": "As it's run here, 16 levels of single donors were 0.12 eV from measured ones on average, or 39% of their mean depth. It gave no value for 4 more, which may be the harder ones. The tests of the method as it's run here weren't blind: the calculation, and our rules for which values count, were refined after results on those cases had been seen, though nothing was fitted to them. With earlier builds and no larger supercell, a blind test missed our pass mark on 20 donors, whose depths were 0.15 eV from measured ones on average (75% of the mean depth). Formation energies were checked only for 8 interstitial 3d metals in Si, and were 0.43 eV (16%) from measured ones on average, and mostly too low.", "formation_energies": "They are VASP's, all lowered by 0.11 eV, which is our DFT code's difference from it on single points at a charge of +1, each with its own elements. That is because VASP's PAW files here are lighter."}, "values": {"host_band_gap_in_HSE06_eV": 6.64, "stable_charges": [1, -1], "further_charges_may_be_stable": true, "transition_levels": [{"charges": "+1/-1", "above_valence_band_eV": 5.61, "below_conduction_band_eV": 1.03}], "formation_energy_with_fermi_level_at_valence_band_top_eV": {"+1": -4.58, "0": 1.14, "-1": 6.64}, "formation_energy_with_fermi_level_in_mid_gap_eV": -1.26, "growth_for_these_energies": {"favours_the_defect": "most", "chemical_potentials_from_elements_at_0_K_eV": {"H": -1.21, "O": -6.61}, "in_equilibrium_with": ["elemental Y", "solid YH₂ from the Materials Project", "solid Y₃O₂F₅ (structure by analogy)"]}, "capture_of_a_carrier": {"charge_before": -1, "captures": "hole", "zero_phonon_line_eV": 5.5, "relaxation_energy_eV": 1.5, "mean_phonon_energy_meV": null, "huang_rhys_factor": null, "classical_barrier_to_nonradiative_capture_eV": null, "emission_peak_if_radiative_eV": 4.0, "emission_width_at_300_K_eV": null}}, "bader_charges": {"method": "Bader's partition of r²SCAN's density in our DFT code, on VASP's structures and spins, in units of e. They are usually much smaller than formal charges.", "doubt": "For this defect, or for many in silicon, our DFT code warned of the partition, or left some electrons in basins without a nucleus. So all these charges may be far off.", "by_the_cell's_charge": {"+1": {"guest": -0.7, "atom_that_it_replaces": -1.44, "nearest_neighbours": [{"element": "Y", "count": 4, "mean_charge": 2.29, "in_the_perfect_crystal": 2.29}, {"element": "O", "count": 3, "mean_charge": -1.44, "in_the_perfect_crystal": -1.44}, {"element": "F", "count": 3, "mean_charge": -0.85, "in_the_perfect_crystal": -0.85}]}, "−1": {"guest": -0.69, "atom_that_it_replaces": -1.44, "nearest_neighbours": [{"element": "Y", "count": 3, "mean_charge": 2.07, "in_the_perfect_crystal": 2.29}, {"element": "O", "count": 4, "mean_charge": -1.44, "in_the_perfect_crystal": -1.44}, {"element": "F", "count": 2, "mean_charge": -0.85, "in_the_perfect_crystal": -0.85}]}, "−2": {"guest": -0.7, "atom_that_it_replaces": -1.44, "nearest_neighbours": [{"element": "Y", "count": 3, "mean_charge": 1.94, "in_the_perfect_crystal": 2.29}, {"element": "O", "count": 4, "mean_charge": -1.45, "in_the_perfect_crystal": -1.44}, {"element": "F", "count": 1, "mean_charge": -0.86, "in_the_perfect_crystal": -0.85}]}, "−3": {"guest": -0.69, "atom_that_it_replaces": -1.44, "nearest_neighbours": [{"element": "Y", "count": 3, "mean_charge": 1.79, "in_the_perfect_crystal": 2.29}, {"element": "O", "count": 4, "mean_charge": -1.45, "in_the_perfect_crystal": -1.44}, {"element": "F", "count": 1, "mean_charge": -0.86, "in_the_perfect_crystal": -0.85}]}}}, "second_code": {"method": "Our DFT code repeated the stable states in r²SCAN as single points on VASP's structures and spins, with its own PAW files and its own energies of the elements. It then searched each for a lower electronic state, with the spin free and the atoms held. The structures, the band edges, any change in a larger supercell and any hydrogen-like estimate are taken from the first calculation, so those aren't checked.", "levels_above_valence_band": {"(+1/−1)": {"VASP_eV": 5.61, "dft_eV": 5.61, "difference_as_percent_of_the_gap": 0.1}}, "formation_energy_from_the_elements_in_mid_gap": {"VASP_eV": 4.26, "dft_eV": 4.15, "difference_as_percent": -2.6}, "search_by_charge": {"+1": "It found no state more than 0.05 eV lower.", "−1": "It found no state more than 0.05 eV lower.", "−2": "It found no state more than 0.05 eV lower.", "−3": "It found no state more than 0.05 eV lower."}}}, "HSE06": {"method": {"name": "HSE06 supercell at one k-point, with the atoms relaxed from where r²SCAN left them after a search in PBEsol, and corrected for its size, with r²SCAN's changes of energy in a larger supercell of 132 atoms", "program": "Our DFT code, after the semilocal runs in VASP 6.6.1, with our own scripts for the search, the relaxations and the size correction", "known_error": "As it's run here, 19 levels of single donors were 0.10 eV from measured ones on average, or 32% of their mean depth. It gave no value for 1 more, which may be the harder ones. The tests of the method as it's run here weren't blind: the calculation, and our rules for which values count, were refined after results on those cases had been seen, though nothing was fitted to them. With an earlier build of VASP, no larger supercell and the atoms held, a blind test missed our pass mark on 20 donors, whose depths were 0.13 eV from measured ones on average (59% of the mean depth)."}, "values": {"host_band_gap_eV": 6.64, "stable_charges": [1, -1], "further_charges_may_be_stable": true, "transition_levels": [{"charges": "+1/-1", "above_valence_band_eV": 5.65, "below_conduction_band_eV": 0.99}]}}, "DD-RSH-CAM": {"method": {"name": "DD-RSH-CAM supercell at one k-point, with the atoms relaxed from where r²SCAN left them after a search in PBEsol, and corrected for its size, with r²SCAN's changes of energy in a larger supercell of 132 atoms", "program": "Our DFT code, after the semilocal runs in VASP 6.6.1, with our own scripts for the search, the relaxations and the size correction", "known_error": "As it's run here, 20 levels of single donors were 0.15 eV from measured ones on average, or 50% of their mean depth, and mostly too deep. The tests of the method as it's run here weren't blind: the calculation, and our rules for which values count, were refined after results on those cases had been seen, though nothing was fitted to them. With an earlier build of VASP, no larger supercell and the atoms held, a blind test missed our pass mark on 17 donors, whose depths were 0.19 eV from measured ones on average (79% of the mean depth)."}, "values": {"host_band_gap_eV": 8.52, "stable_charges": [1, -1], "further_charges_may_be_stable": true, "transition_levels": [{"charges": "+1/-1", "above_valence_band_eV": 6.9, "below_conduction_band_eV": 1.62}]}}}, "agreement": "The functionals r²SCAN, HSE06 and DD-RSH-CAM agree that this defect can turn positive (a donor level) or negative (an acceptor level), and that it is stable at a charge of +1 and −1. A level counts here however deep it is, and needn't dope the crystal. Further charges may be stable in each. The one level that can be compared is (+1/−1): r²SCAN, HSE06 and DD-RSH-CAM put it 84%, 85% and 81% of the way up their gaps, and differ by 4% of the gap. These results aren't independent: the hybrids start from r²SCAN's structures and spins, or from each other's, and try no other charge, and r²SCAN takes HSE06's band edges.", "formation_energy_from_the_elements_in_mid_gap": {"about": "The guest comes from its element at 0 K, and any atom that it replaces returns to its own, so no compound limits their chemical potentials. The Fermi level is in the middle of HSE06's gap, and each method has its own lowest charge there. The elements have r²SCAN's structures and magnetic orders in each method, but for weak moments and moves worth under 0.05 eV, and any change that r²SCAN found in a larger supercell is added in each. Unless it's noted otherwise, the r²SCAN and rev-vdW-DF2 values are VASP's, shifted by our DFT code's difference from it on single points in r²SCAN. The HSE06 value comes from the same code and supercells as its levels, with no dispersion forces. The rev-vdW-DF2 value comes from single points in VASP on r²SCAN's structures and spins, at each charge within 0.5 eV of the lowest in r²SCAN. HSE06's and rev-vdW-DF2's formation energies haven't been checked against measurements.", "r²SCAN": {"program": "VASP, shifted towards our DFT code", "charge": 1, "energy_eV": 4.15}, "HSE06": {"program": "our DFT code", "charge": 1, "energy_eV": 3.88, "by_charge_with_fermi_level_at_valence_band_top_eV": {"+1": 0.56, "−1": 11.86}}, "rev-vdW-DF2": {"program": "VASP, shifted towards our DFT code", "charge": 1, "energy_eV": 4.2}, "agreement": {"on_the_sign": "they agree", "spread_eV": 0.32, "spread_as_percent_of_the_mean_size": 8}}, "explaining_quantities": {"about": "These are for the first supercell, and the charges that came out stable, except those whose energy is only an estimate. Each functional relaxes from the last one's structure, and stops once it's predicted to gain under 8 meV more (16 in r²SCAN, after its first step), so distances may be a few hundredths of an Å off its own minimum, or still the last one's. One k-point can split bonds that should be equal, by as much as 6% for a soft centre in a narrow gap, and so a splitting of that size doesn't show a real distortion. A guest's move off its site may be false too. Orbitals are Kohn–Sham ones at the supercell's one k-point, which misses the band edges, and count from that functional's own valence-band top with no correction for the cell's charge, so they aren't transition levels. The nearest atoms needn't all be bonded.", "host_band_edges_on_r²SCAN's_structure_with_the_mean_potentials_aligned": {"r²SCAN": {"valence_band_top_eV": 0.0, "conduction_band_bottom_eV": 5.5}, "HSE06": {"valence_band_top_eV": -0.74, "conduction_band_bottom_eV": 5.89}}, "host_static_permittivity_in_r²SCAN_principal_values": [11.8, 12.6, 12.6], "r²SCAN": {"moments_and_shares": "within VASP's atomic spheres", "nearest_atoms_of_the_replaced_atom_Å": {"Y": [2.26, 2.26, 2.26, 2.27], "F": [2.72, 2.72, 2.72], "O": [2.78, 2.78, 2.78]}, "by_charge": {"+1": {"no_atom_moved_in_this_functional": true, "nearest_atoms_Å": {"Y": [2.35, 2.37, 2.37, 2.38], "F": [2.58, 2.58, 2.61], "O": [2.66, 2.67, 2.69]}, "guest_off_its_site_Å": 0.03, "largest_move_of_a_host_atom_Å": 0.16, "the_cell's_moment_μB": 0, "highest_filled_orbital": {"eV": -0.08, "percent_on_the_guest": 1}, "lowest_empty_orbital": {"eV": 5.5, "percent_on_the_guest": 0}}, "-1": {"nearest_atoms_Å": {"Y": [2.25, 2.25, 2.28, 2.83], "O": [2.39, 2.4, 2.59, 2.6], "F": [2.4, 2.71]}, "guest_off_its_site_Å": 1.89, "largest_move_of_a_host_atom_Å": 0.12, "the_cell's_moment_μB": 0, "highest_filled_orbital": {"eV": 3.73, "percent_on_the_guest": 2}, "lowest_empty_orbital": {"eV": 5.34, "percent_on_the_guest": 0}}, "-2": {"is_settled": false, "nearest_atoms_Å": {"Y": [2.22, 2.22, 2.22, 2.9], "F": [2.36, 2.75], "O": [2.41, 2.41, 2.64, 2.64]}, "guest_off_its_site_Å": 1.78, "largest_move_of_a_host_atom_Å": 0.18, "the_cell's_moment_μB": 1, "moment_on_the_guest_μB": 0.0, "highest_filled_orbital": {"eV": 4.58, "percent_on_the_guest": 0}, "lowest_empty_orbital": {"eV": 5.46, "percent_on_the_guest": 0}}, "-3": {"is_settled": false, "nearest_atoms_Å": {"Y": [2.2, 2.22, 2.22, 2.89], "F": [2.32, 2.75], "O": [2.42, 2.43, 2.63, 2.64]}, "guest_off_its_site_Å": 1.79, "largest_move_of_a_host_atom_Å": 0.23, "the_cell's_moment_μB": 0, "highest_filled_orbital": {"eV": 4.7, "percent_on_the_guest": 0}, "lowest_empty_orbital": {"eV": 5.52, "percent_on_the_guest": 0}}}}, "HSE06": {"moments_and_shares": "Hirshfeld's and Voronoi's, in our DFT code", "nearest_atoms_of_the_replaced_atom_Å": {"Y": [2.26, 2.26, 2.26, 2.26], "F": [2.72, 2.72, 2.72], "O": [2.78, 2.78, 2.78]}, "by_charge": {"+1": {"no_atom_moved_in_this_functional": true, "nearest_atoms_Å": {"Y": [2.34, 2.37, 2.37, 2.38], "F": [2.58, 2.58, 2.61], "O": [2.65, 2.66, 2.69]}, "guest_off_its_site_Å": 0.03, "largest_move_of_a_host_atom_Å": 0.16, "the_cell's_moment_μB": 0, "highest_filled_orbital": {"eV": -0.06, "percent_on_the_guest": 35}, "lowest_empty_orbital": {"eV": 6.62, "percent_on_the_guest": 4}}, "-1": {"nearest_atoms_Å": {"Y": [2.25, 2.25, 2.28, 2.83], "F": [2.39, 2.71], "O": [2.39, 2.39, 2.6, 2.6]}, "guest_off_its_site_Å": 1.88, "largest_move_of_a_host_atom_Å": 0.12, "the_cell's_moment_μB": 0, "highest_filled_orbital": {"eV": 4.31, "percent_on_the_guest": 11}, "lowest_empty_orbital": {"eV": 6.46, "percent_on_the_guest": 1}}, "-2": {"is_settled": false, "nearest_atoms_Å": {"Y": [2.22, 2.22, 2.23, 2.88], "F": [2.35, 2.75], "O": [2.41, 2.41, 2.63, 2.63]}, "guest_off_its_site_Å": 1.8, "largest_move_of_a_host_atom_Å": 0.18, "the_cell's_moment_μB": 1, "moment_on_the_guest_μB": -0.01, "highest_filled_orbital": {"eV": 5.08, "percent_on_the_guest": 1}, "lowest_empty_orbital": {"eV": 6.44, "percent_on_the_guest": 1}}, "-3": {"is_settled": false, "nearest_atoms_Å": {"Y": [2.21, 2.22, 2.22, 2.89], "F": [2.34, 2.74], "O": [2.41, 2.42, 2.64, 2.65]}, "guest_off_its_site_Å": 1.79, "largest_move_of_a_host_atom_Å": 0.23, "the_cell's_moment_μB": 0, "highest_filled_orbital": {"eV": 5.28, "percent_on_the_guest": 1}, "lowest_empty_orbital": {"eV": 6.58, "percent_on_the_guest": 2}}}}, "DD-RSH-CAM": {"moments_and_shares": "Hirshfeld's and Voronoi's, in our DFT code", "nearest_atoms_of_the_replaced_atom_Å": {"Y": [2.26, 2.26, 2.26, 2.26], "F": [2.72, 2.72, 2.72], "O": [2.77, 2.77, 2.77]}, "by_charge": {"+1": {"nearest_atoms_Å": {"Y": [2.37, 2.38, 2.38, 2.39], "F": [2.55, 2.57, 2.59], "O": [2.67, 2.67, 2.69]}, "guest_off_its_site_Å": 0.01, "largest_move_of_a_host_atom_Å": 0.17, "the_cell's_moment_μB": 0, "highest_filled_orbital": {"eV": 0.29, "percent_on_the_guest": 52}, "lowest_empty_orbital": {"eV": 8.55, "percent_on_the_guest": 3}}, "-1": {"nearest_atoms_Å": {"Y": [2.27, 2.27, 2.31, 2.8], "F": [2.39, 2.7], "O": [2.4, 2.4, 2.58, 2.58, 2.82]}, "guest_off_its_site_Å": 1.91, "largest_move_of_a_host_atom_Å": 0.12, "the_cell's_moment_μB": 0, "highest_filled_orbital": {"eV": 4.94, "percent_on_the_guest": 11}, "lowest_empty_orbital": {"eV": 8.3, "percent_on_the_guest": 1}}, "-2": {"is_settled": false, "nearest_atoms_Å": {"Y": [2.22, 2.25, 2.25, 2.88], "F": [2.38, 2.72], "O": [2.4, 2.4, 2.63, 2.64]}, "guest_off_its_site_Å": 1.82, "largest_move_of_a_host_atom_Å": 0.18, "the_cell's_moment_μB": 1, "moment_on_the_guest_μB": -0.01, "highest_filled_orbital": {"eV": 5.83, "percent_on_the_guest": 1}, "lowest_empty_orbital": {"eV": 8.35, "percent_on_the_guest": 1}}, "-5": {"is_settled": false, "nearest_atoms_Å": {"Y": [2.23, 2.27, 2.28, 2.81], "F": [2.38, 2.72], "O": [2.39, 2.43, 2.62, 2.63]}, "guest_off_its_site_Å": 1.83, "largest_move_of_a_host_atom_Å": 0.26, "the_cell's_moment_μB": 0, "highest_filled_orbital": {"eV": 5.97, "percent_on_the_guest": 1}, "lowest_empty_orbital": {"eV": 8.43, "percent_on_the_guest": 2}}}}}, "structure": {"host": {"relaxed_in": "r²SCAN", "relaxed_by": "our DFT code", "cell": {"a": 3.796, "c": 18.899}, "sites": [["Y", "6c", 0, 0, 0.2415], ["O", "6c", 0, 0, 0.1213], ["F", "6c", 0, 0, 0.3695]], "starting_structure": "a measured one from the Crystallography Open Database"}, "defect_in_r²SCAN": {"supercell_vectors_Å": [[7.592, -6.575, 0.0], [-7.592, -2.192, 6.3], [-1.898, -7.671, -6.3]], "the_16_nearest_atoms_from_the_guest_by_charge_Å": {"+1": [["Y", 0.01, 0.0, 2.35], ["Y", 0.0, -2.29, -0.61], ["Y", -1.98, 1.15, -0.62], ["Y", 1.99, 1.15, -0.62], ["F", 1.79, -1.03, -1.55], ["F", -1.79, -1.04, -1.55], ["F", 0.01, 2.09, -1.56], ["O", -1.82, 1.07, 1.62], ["O", 1.84, 1.06, 1.62], ["O", 0.01, -2.13, 1.64], ["F", -1.9, 1.1, -3.0], ["F", 0.0, -2.21, -3.0], ["F", 1.92, 1.11, -3.01], ["O", -3.8, 0.01, -0.04], ["O", -1.89, -3.3, -0.03], ["O", 1.91, -3.3, -0.03]], "-1": [["Y", -1.81, -0.64, -1.16], ["Y", 1.82, -0.64, -1.16], ["Y", 0.0, -1.68, 1.54], ["O", -2.0, -0.7, 1.11], ["F", 0.01, 0.43, -2.36], ["O", 2.01, -0.69, 1.11], ["O", -1.95, 1.57, -0.68], ["O", 1.96, 1.57, -0.68], ["F", 0.0, 0.43, 2.67], ["Y", 0.01, 2.57, -1.19], ["O", 0.01, 2.64, 1.06], ["Y", -1.87, 1.49, 1.58], ["Y", 1.89, 1.5, 1.58], ["O", 0.0, -3.94, 1.04], ["F", -1.87, -2.85, -2.27], ["F", 1.87, -2.85, -2.28]], "-2, not settled": [["Y", -1.84, -0.58, -1.1], ["Y", 0.0, -1.63, 1.51], ["Y", 1.84, -0.58, -1.1], ["F", 0.0, 0.48, -2.31], ["O", 2.03, -0.53, 1.17], ["O", -2.03, -0.53, 1.18], ["O", -1.94, 1.67, -0.65], ["O", 1.95, 1.67, -0.65], ["F", 0.0, 0.53, 2.7], ["Y", 0.0, 2.66, -1.17], ["O", 0.01, 2.74, 1.09], ["Y", -1.88, 1.61, 1.62], ["Y", 1.89, 1.61, 1.63], ["Y", 0.0, -3.8, -1.13], ["F", -1.88, -2.75, -2.29], ["F", 1.89, -2.76, -2.29]], "-3, not settled": [["Y", -1.83, -0.63, -1.05], ["Y", 1.84, -0.6, -1.08], ["Y", -0.04, -1.66, 1.47], ["F", 0.0, 0.42, -2.29], ["O", 2.05, -0.52, 1.19], ["O", -2.04, -0.48, 1.23], ["O", -1.93, 1.67, -0.64], ["O", 1.95, 1.66, -0.65], ["F", 0.0, 0.52, 2.71], ["Y", 0.0, 2.64, -1.17], ["O", 0.01, 2.74, 1.1], ["Y", -1.87, 1.62, 1.64], ["Y", 1.89, 1.61, 1.64], ["Y", -0.02, -3.76, -1.07], ["F", -1.86, -2.74, -2.31], ["F", 1.9, -2.76, -2.3]]}}}, "notes": {"on all the methods": ["Charges from +1 to −5 were calculated, in a supercell of 66 atoms whose images lie 10.0 Å apart. There, at one mean-value k-point, away from Γ, VASP relaxed 126 defect structures with PBEsol, and then, with r²SCAN, the best at each charge that the defect held. A relaxation stops, often at its first step in the second functional, once it is predicted to gain under 4 meV more in the first or 8 meV in the second (16 after its first step), and that gain is counted. One that runs out of steps may have up to 50 meV left. The size correction (after Kumagai and Oba) uses a static permittivity of 11.8 to 12.6 by axis. Of the structures in PBEsol, 84 began from random distortions, at charges of +1, 0, −1, −2, −3, −4 and −5. Where PBEsol left other forms near the best there, the lowest few were relaxed in r²SCAN too. Last, four in PBEsol began from the best structure of a nearby charge. That stage, with its finds carried to nearby charges, lowered the first supercell's own state by 0.25 eV at −5.", "Only the nearest neighbours are listed, so longer bonds may be left out.", "Every value leaves out spin–orbit coupling, which in r²SCAN hardly changes the host's gap.", "The host was relaxed with its symmetry kept. On a coarser k-mesh that both codes took, VASP's gap with the supercell's PAW files differs from our DFT code's in HSE06 by −0.002 eV (+0.0%), and in DD-RSH-CAM by +0.013 eV (+0.2%).", "DD-RSH-CAM's share of exact exchange comes from the electronic permittivity in r²SCAN, and wasn't made self-consistent. Fitted to the screening in the random-phase approximation on r²SCAN's bands, its inverse range is 1.47 Å⁻¹.", "The search can still miss a lower structure. In 91 settled defects of a random sample, twelve further random starting structures at each charge that they held lowered the least energy at some Fermi level by over 0.1 eV in 11, in r²SCAN's first supercell. The median of those falls was 0.4 eV (17% of the gap), and the largest 1.9 eV. Counting unstable charges too, 27 of 424 states fell by over 0.1 eV. This record's values include no such further random structures.", "At a charge of −5, the stage with random starts replaced the search's earlier state, for a gain of under 0.5 eV. That earlier state didn't go on to any larger supercell or hybrid, where it could be the lower. ", "To scale any error here, 0.1 eV is 1.5% of this crystal's gap in HSE06. The tests and other runs of ours that the methods' notes cite mostly used earlier builds of the programs."], "on r²SCAN": ["Aligned by the mean electrostatic potential, HSE06's valence-band top lies 0.74 eV below r²SCAN's, and its conduction-band bottom 0.39 eV above r²SCAN's, whose gap is 5.50 eV with the supercell's settings. Unless it is said below, a deep level stays put while those edges move, so its depth changes by that edge's shift.", "With r²SCAN, VASP also relaxed the states that are stable or nearly so in a larger supercell, of 132 atoms whose images lie 12.8 Å apart, and corrected them likewise. That changed their energies by −0.02 eV at +1, +0.02 eV at 0, +0.02 eV at −1, +0.04 eV at −2, +0.13 eV at −3, +0.14 eV at −4 and +0.04 eV at −5. The results include those changes, while the structures and the relaxation that follows a capture are the first cell's. Any other charge takes the change of the nearest one that was repeated. Counting from the valence-band top, the first cell alone gave (+1/−1) at 5.59 eV; (−1/−2) at 6.11 eV; (−2/−3) at 6.49 eV. Not all of that is settled.", "The level (+1/−1) takes more than one electron at once (negative U), and there the charge 0 lies 0.11 eV higher.", "At a charge of +1, it has 4 Y at 2.35 to 2.38 Å, 3 F at 2.58 to 2.61 Å and 3 O at 2.66 to 2.69 Å, where O had 4 Y at 2.26 Å, 3 F at 2.72 Å and 3 O at 2.78 Å. At a charge of −1, it has 3 Y at 2.25 to 2.28 Å, 4 O at 2.39 to 2.60 Å and 2 F at 2.40 to 2.71 Å, where O had 4 Y at 2.26 Å and 3 F at 2.72 Å (of which 1 Y is now 4.13 Å away and 2 F are now 4.10 Å away), and lies 1.9 Å off the site. At a charge of −2, with one unpaired electron and 49% of the atoms' spin on two Y, it has 3 Y at 2.22 Å, 1 F at 2.36 Å and 4 O at 2.41 to 2.64 Å, where O had 4 Y at 2.26 Å and 3 F at 2.72 Å (of which 1 Y is now 3.97 Å away and 2 F are now 4.05 Å away), and lies 1.8 Å off the site. At a charge of −3, it has 3 Y at 2.21 Å, 1 F at 2.32 Å and 4 O at 2.42 to 2.64 Å, where O had 4 Y at 2.26 Å and 3 F at 2.72 Å (of which 1 Y is now 3.91 Å away and 2 F are now 4.04 to 4.06 Å away), and lies 1.8 Å off the site.", "At a charge of −1 the defect can capture a hole from the valence-band top, which frees 5.50 eV. The atoms then rearrange, by 3.0 amu^½ Å in mass-weighted distance, and give 1.50 eV to phonons, so the emission peaks at 4.00 eV. Of that relaxation, 0.47 eV is the correction for the cell's size, mostly for the ions' polarisation beyond it. The motion and its forces are only those within the cell. An atom moves by 1.5 Å or more, even to the nearest copy of the final structure. Any error in HSE06's gap passes into these energies. So this capture's relaxation probably includes a step from one well to another, which one pair of parabolas doesn't describe, and no phonon energy, Huang–Rhys factor, barrier or width is given. This capture is at the level (0/−1), 5.50 eV above the valence-band top and 1.14 eV below the conduction-band bottom. That isn't among the levels above, since the state at a charge of 0 misses being stable by 0.11 eV where it comes nearest. In that state, with one unpaired electron and 52% of the atoms' spin on three Y, it has 4 Y at 2.29 to 2.33 Å, 3 F at 2.53 to 2.68 Å and 1 O at 2.68 Å, where O had 4 Y at 2.26 Å, 3 F at 2.72 Å and 1 O at 2.78 Å. The hole is taken from its band's edge, though by this method it first traps itself in this crystal, by 0.97 eV, which would lower the zero-phonon line by as much. In our tests of an earlier version of this method in GaN, emission peaks were 0.15 to 0.9 eV too low, or 4 to 26% of its gap.", "The spin isn't settled, since in the first supercell, with two unpaired electrons the charge of −3 lies only about 0.12 eV higher than with none.", "A charge more negative than −1 would be unusual for this defect, and isn't counted. Its last electrons may be trapped on the host's atoms beside it. Whether a charge more negative than −1 is stable isn't known, since that turns on an energy that this method can't give.", "These numbers aren't settled, and are only for information. With the Fermi level at the valence-band top, the formation energy came out at 12.78 eV at a charge of −2, 19.35 eV at −3, 26.19 eV at −4 and 32.77 eV at −5. Counted from the valence-band top, the runs put the level (−1/−2) at 6.14 eV and the level (−2/−3) at 6.58 eV.", "F₂, H₂ and O₂ are taken as no richer than at 1000 K and 1 bar, and all else is at 0 K. With the Fermi level less than 4.58 eV above the valence-band top its energy is below zero, so it would form until it had pushed the Fermi level back.", "HSE06 often makes so wide a gap too narrow, by a few tenths of an eV or, in the widest, by over 2 eV, so levels may lie further from one edge or both than is given, and one just inside the true gap may be missed. The edges' error also passes into the formation energies of charged states, and of those with a shallow or localised carrier.", "The chemical potentials rest on energies at 0 K in r²SCAN, by our DFT code, of the elements, the host and any competing phases, each relaxed within its symmetry and searched for lower magnetic states in small cells. Those phases were picked from lists of known and predicted crystals by earlier calculations and learned potentials' estimates, so one may have been missed. Unmeasured cells that seem to be only the host with a little of the guest weren't counted.", "The potentials depend on a compound of which our lists have no measured structure. If it isn't really so stable, the defect would usually cost less."], "on HSE06": ["Our DFT code then relaxed the perfect cell and nine of the defect's structures in HSE06, on the same lattice. The perfect cell's atoms moved by up to 0.01 Å, which gained 0.02 eV, and the defect's structures were given the same moves beforehand. The valence-band top and the gap of 6.64 eV are HSE06's by our DFT code for the crystal's own cell, whose atoms were relaxed likewise, but on a k-mesh and with its symmetry kept. That hardly changed the gap.", "The study in r²SCAN has these doubts. A charge more negative than −1 would be unusual for this defect, and isn't counted. Its last electrons may be trapped on the host's atoms beside it. Whether a charge more negative than −1 is stable isn't known, since that turns on an energy that this method can't give. The hybrid started only from its structures, so a level beside a charge of −2 isn't settled here either.", "At each structure's end our DFT code searched for a lower electronic state, with the net spin free. The atoms were held in that search, so it can miss a state that is lower only once they have moved. For the states that count it found none more than 0.03 eV lower.", "With r²SCAN, VASP also relaxed the states that are stable or nearly so in a larger supercell, of 132 atoms whose images lie 12.8 Å apart, and corrected them likewise. That changed their energies by −0.02 eV at +1, +0.02 eV at 0, +0.02 eV at −1, +0.04 eV at −2, +0.13 eV at −3, +0.14 eV at −4 and +0.04 eV at −5. HSE06 wasn't run in that cell, and its energies at those charges are given the same changes. Any other charge takes the change of the nearest one that was repeated.", "As the Fermi level rises through the gap, the defect's charge seems to go from +1 to −1, then −2, then −3. (+1/−1) lies 5.65 eV above the valence-band top and 0.99 eV below the conduction-band bottom. It takes more than one electron at once (negative U), and there the charge 0 lies 0.16 eV higher. (−1/−2) isn't settled, and came out 6.19 eV above the valence-band top and 0.45 eV below the conduction-band bottom. (−2/−3) isn't settled, and came out 6.60 eV above the valence-band top and 0.04 eV below the conduction-band bottom.", "Counting from the valence-band top, the study from r²SCAN's energies, in the same gap, has (+1/−1) at 5.61 eV; (−1/−2) at 6.14 eV; (−2/−3) at 6.58 eV. Not all of that study's levels are settled.", "At a charge of +1, it has 4 Y at 2.34 to 2.38 Å, 3 F at 2.58 to 2.61 Å and 3 O at 2.65 to 2.69 Å, where O had 4 Y at 2.26 Å, 3 F at 2.72 Å and 3 O at 2.78 Å. At a charge of −1, it has 3 Y at 2.25 to 2.28 Å, 4 O at 2.39 to 2.60 Å and 2 F at 2.39 to 2.71 Å, where O had 4 Y at 2.26 Å and 3 F at 2.72 Å (of which 1 Y is now 4.15 Å away and 2 F are now 4.09 Å away), and lies 1.9 Å off the site. At a charge of −2, with one unpaired electron and 42% of the atoms' spin on two Y, it has 3 Y at 2.22 Å, 1 F at 2.35 Å and 4 O at 2.41 to 2.63 Å, where O had 4 Y at 2.26 Å and 3 F at 2.72 Å (of which 1 Y is now 3.98 Å away and 2 F are now 4.06 Å away), and lies 1.8 Å off the site. At a charge of −3, it has 3 Y at 2.22 Å, 1 F at 2.34 Å and 4 O at 2.41 to 2.65 Å, where O had 4 Y at 2.26 Å and 3 F at 2.72 Å (of which 1 Y is now 3.93 Å away and 2 F are now 4.06 Å away), and lies 1.8 Å off the site.", "The defect's own relaxation in HSE06 gained 0.00 eV at +1, 0.02 eV at 0, 0.01 eV at −1, 0.01 eV at −2, 0.02 eV at −3, 0.01 eV at −4 and 0.01 eV at −5.", "The following capture's numbers are only for information, and aren't settled, since one of its two states isn't counted as stable. At a charge of −1 the defect can capture a hole from the valence-band top, which frees 5.48 eV. The atoms then rearrange, by 3.0 amu^½ Å in mass-weighted distance, and give 1.41 eV to phonons, so the emission peaks at 4.07 eV. Of that relaxation, 0.47 eV is the correction for the cell's size, mostly for the ions' polarisation beyond it. The motion and its forces are only those within the cell. An atom moves by 1.5 Å or more, even to the nearest copy of the final structure. Any error in HSE06's gap passes into these energies. So this capture's relaxation probably includes a step from one well to another, which one pair of parabolas doesn't describe, and no phonon energy, Huang–Rhys factor, barrier or width is given. This capture is at the level (0/−1), 5.48 eV above the valence-band top and 1.15 eV below the conduction-band bottom. That isn't among the levels above, since the state at a charge of 0 misses being stable by 0.16 eV where it comes nearest. In that state, with one unpaired electron and 59% of the atoms' spin on five Y, it has 4 Y at 2.28 to 2.36 Å, 3 F at 2.57 to 2.69 Å and 1 O at 2.64 Å, where O had 4 Y at 2.26 Å, 3 F at 2.72 Å and 1 O at 2.78 Å.", "That near the conduction-band bottom, and at so high a charge, (−2/−3) may not lie in the gap at all, given the error of the correction for the cell's size.", "HSE06 often makes so wide a gap too narrow, by a few tenths of an eV or, in the widest, by over 2 eV, so levels may lie further from one edge or both than is given, and one just inside the true gap may be missed."], "on DD-RSH-CAM": ["Our DFT code then relaxed the perfect cell and nine of the defect's structures in DD-RSH-CAM, on the same lattice. The perfect cell's atoms moved by up to 0.01 Å, which gained 0.02 eV, and the defect's structures were given the same moves beforehand. The valence-band top and the gap of 8.52 eV are DD-RSH-CAM's by our DFT code for the crystal's own cell, whose atoms were relaxed likewise, but on a k-mesh and with its symmetry kept. That hardly changed the gap. DD-RSH-CAM's share of exact exchange falls from 100% at short range to 31% at long range, which is the inverse of the crystal's electronic permittivity, and is half way between at 0.3 Å.", "The study in r²SCAN has these doubts. A charge more negative than −1 would be unusual for this defect, and isn't counted. Its last electrons may be trapped on the host's atoms beside it. Whether a charge more negative than −1 is stable isn't known, since that turns on an energy that this method can't give. The hybrid started only from its structures, so a level beside a charge of −2 isn't settled here either.", "At each structure's end our DFT code searched for a lower electronic state, with the net spin free. The atoms were held in that search, so it can miss a state that is lower only once they have moved. For the states that count it found none more than 0.03 eV lower.", "With r²SCAN, VASP also relaxed the states that are stable or nearly so in a larger supercell, of 132 atoms whose images lie 12.8 Å apart, and corrected them likewise. That changed their energies by −0.02 eV at +1, +0.02 eV at 0, +0.02 eV at −1, +0.04 eV at −2, +0.13 eV at −3, +0.14 eV at −4 and +0.04 eV at −5. DD-RSH-CAM wasn't run in that cell, and its energies at those charges are given the same changes. Any other charge takes the change of the nearest one that was repeated.", "As the Fermi level rises through the gap, the defect's charge seems to go from +1 to −1, then −2, then −5. (+1/−1) lies 6.90 eV above the valence-band top and 1.62 eV below the conduction-band bottom. It takes more than one electron at once (negative U), and there the charge 0 lies 0.22 eV higher. (−1/−2) isn't settled, and came out 7.49 eV above the valence-band top and 1.03 eV below the conduction-band bottom. (−2/−5) isn't settled, and came out 7.99 eV above the valence-band top and 0.53 eV below the conduction-band bottom. It takes more than one electron at once (negative U), and there the charge −3 lies 0.01 eV higher and −4 lies 0.12 eV higher.", "Counting from the valence-band top, the study from r²SCAN's energies, in HSE06's gap of 6.6 eV, has (+1/−1) at 5.61 eV; (−1/−2) at 6.14 eV; (−2/−3) at 6.58 eV. That puts (+1/−1) 1.03 eV, (−1/−2) 0.50 eV and (−2/−3) 0.06 eV below HSE06's conduction-band bottom. Not all of that study's levels are settled.", "At a charge of +1, it has 4 Y at 2.38 Å, 3 F at 2.55 to 2.59 Å and 3 O at 2.67 Å, where O had 4 Y at 2.26 Å, 3 F at 2.72 Å and 3 O at 2.77 Å. At a charge of −1, it has 3 Y at 2.27 to 2.31 Å, 2 F at 2.39 to 2.70 Å and 4 O at 2.40 to 2.58 Å, where O had 4 Y at 2.26 Å and 3 F at 2.72 Å (of which 1 Y is now 4.20 Å away and 2 F are now 4.12 Å away), and lies 1.9 Å off the site. At a charge of −2, with one unpaired electron and 43% of the atoms' spin on two Y, it has 3 Y at 2.24 Å, 1 F at 2.38 Å and 4 O at 2.40 to 2.64 Å, where O had 4 Y at 2.26 Å and 3 F at 2.72 Å (of which 1 Y is now 4.02 Å away and 2 F are now 4.10 Å away), and lies 1.8 Å off the site. At a charge of −5, it has 3 Y at 2.23 to 2.28 Å, 1 F at 2.38 Å and 4 O at 2.39 to 2.63 Å, where O had 4 Y at 2.26 Å and 3 F at 2.72 Å (of which 1 Y is now 3.97 Å away and 2 F are now 4.01 to 4.12 Å away), and lies 1.8 Å off the site.", "The defect's own relaxation in DD-RSH-CAM gained 0.00 eV at +1, 0.03 eV at 0, 0.03 eV at −1, 0.02 eV at −2, 0.05 eV at −3, 0.05 eV at −4 and 0.04 eV at −5.", "The following capture's numbers are only for information, and aren't settled, since one of its two states isn't counted as stable. At a charge of −1 the defect can capture a hole from the valence-band top, which frees 6.68 eV. The atoms then rearrange, by 3.0 amu^½ Å in mass-weighted distance, and give 1.45 eV to phonons, so the emission peaks at 5.23 eV. Of that relaxation, 0.48 eV is the correction for the cell's size, mostly for the ions' polarisation beyond it. The motion and its forces are only those within the cell. An atom moves by 1.5 Å or more, even to the nearest copy of the final structure. Any error in DD-RSH-CAM's gap passes into these energies. So this capture's relaxation probably includes a step from one well to another, which one pair of parabolas doesn't describe, and no phonon energy, Huang–Rhys factor, barrier or width is given. This capture is at the level (0/−1), 6.68 eV above the valence-band top and 1.84 eV below the conduction-band bottom. That isn't among the levels above, since the state at a charge of 0 misses being stable by 0.22 eV where it comes nearest. In that state, with one unpaired electron and 65% of the atoms' spin on six Y, it has 4 Y at 2.29 to 2.35 Å, 3 F at 2.56 to 2.70 Å and 1 O at 2.64 Å, where O had 4 Y at 2.26 Å, 3 F at 2.72 Å and 1 O at 2.77 Å.", "At a charge of −5 the correction for the cell's size is 2.9 eV. It takes the charge as a point, and hasn't been tested here at so high a charge, so what rests on that state is less sure than usual.", "In our tests on oxides of Zn, Cd or main-group metals, DD-RSH-CAM's gap was usually wider than the measured one, in nine of them by 0.7 eV on average. So this gap may be too wide, and levels may lie nearer one edge or both than is given."]}, "run_times": ["HSE06 single point, with a search for lower states, in our DFT code, 2 runs (66 atoms): 249 to 251 s each on 8 vCPUs (AMD EPYC).", "HSE06 relaxation, with a search for lower states, in our DFT code, 11 runs (66 atoms): 174 to 2,529 s each on 8 vCPUs (AMD EPYC, Intel Xeon).", "HSE06 band edges of the host in our DFT code (6 atoms): 12 s on 16 vCPUs (AMD EPYC).", "HSE06 relaxation of the host's own cell in our DFT code (6 atoms): 43 s on 8 vCPUs (AMD EPYC).", "HSE06 band edges of the host in our DFT code (6 atoms): 22 s on 8 vCPUs (AMD EPYC).", "DD-RSH-CAM single point, with a search for lower states, in our DFT code, 2 runs (66 atoms): 415 to 1,076 s each on 8 vCPUs (AMD EPYC, Intel Xeon).", "DD-RSH-CAM relaxation, with a search for lower states, in our DFT code, 11 runs (66 atoms): 368 to 4,616 s each on 8 vCPUs (AMD EPYC, Intel Xeon).", "DD-RSH-CAM band edges of the host in our DFT code (6 atoms): 27 s on 16 vCPUs (AMD EPYC).", "DD-RSH-CAM relaxation of the host's own cell in our DFT code (6 atoms): 59 s on 8 vCPUs (AMD EPYC).", "DD-RSH-CAM band edges of the host in our DFT code (6 atoms): 104 s on 8 vCPUs (Intel Xeon).", "HSE06 single point of a reference in our DFT code, 2 runs (2 atoms): 5 to 10 s each on 8 vCPUs (AMD EPYC).", "r²SCAN single point, with a search for lower states, in our DFT code, 5 runs (66 atoms): 31 to 129 s each on 8 vCPUs (AMD EPYC, Intel Xeon).", "r²SCAN single point of a reference in our DFT code, 2 runs (2 atoms): 7 to 12 s each on 8 vCPUs (AMD EPYC, Intel Xeon).", "G₀W₀ of the host in our DFT code (6 atoms): 42 s on 16 vCPUs (AMD EPYC).", "G₀W₀ of a doped supercell in our DFT code, 2 runs (66 atoms): 96 to 137 s each on 16 vCPUs (Intel Xeon)."]}